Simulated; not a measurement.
{"material": "amorphous Hf₅₄Sr₄₆ oxide", "nominal_atomic_percent": {"Hf": 21.26, "O": 60.63, "Sr": 18.11}, "how_its_cells_were_made": "The learned potential PET-MAD-S 1.6 cooled 6 melts of about 99 atoms (starting temperature 4300 to 4500 K) at 94 to 99 K/ps, with its pressure corrected to DFT's, to 45% of their starting temperature, and then to 300 K in a few ps. VASP, in r²SCAN+rVV10 without spin, then relaxed each glass's atoms and volume at 0 K. Springs kept the hot anions from pairing. So fast a quench leaves more disorder than a real glass has, and the composition may really crystallise or unmix.", "cell": "Number 6 of 6. One cell's values scatter about the glass's.", "atoms_in_the_cell": {"Hf": 21, "O": 60, "Sr": 18}, "structure": {"method": "A learned potential's quench, last relaxed in r²SCAN+rVV10 by our DFT code.", "cubic_cell_side_angstrom": 11.407, "positions_angstrom": {"Hf": [[1.08, 11.01, 6.86], [3.52, 2.03, 8.82], [10.63, 4.23, 2.67], [8.26, 7.04, 3.45], [4.89, 4.38, 6.02], [10.43, 5.32, 8.22], [9.81, 8.28, 5.95], [2.01, 6.95, 1.18], [10.94, 8.52, 2.17], [8.19, 8.21, 11.05], [3.99, 1.43, 1.68], [5.6, 10.33, 8.39], [9.18, 2.87, 11.4], [6.75, 10.23, 5.1], [10.77, 6.01, 11.32], [0.39, 8.17, 8.13], [6.1, 1.51, 10.74], [3.73, 8.4, 6.68], [3.17, 4.06, 2.98], [5.05, 7.95, 10.57], [1.29, 3.23, 11.19]], "O": [[3.33, 8.17, 0.22], [9.01, 9.91, 10.96], [8.64, 9.9, 5.99], [4.07, 1.55, 10.99], [6.79, 8.61, 9.5], [8.53, 5.06, 7.87], [9.33, 5.31, 3.66], [9.76, 8.48, 8.05], [1.09, 0.39, 4.96], [4.96, 10.44, 4.17], [2.72, 11.33, 1.69], [5.9, 0.83, 1.31], [10.95, 6.62, 6.72], [3.24, 2.01, 3.67], [10.78, 4.15, 10.1], [1.13, 4.09, 3.48], [0.27, 6.55, 9.35], [6.58, 6.17, 3.05], [5.48, 2.52, 9.09], [3.33, 4.78, 4.87], [6.68, 11.29, 9.8], [5.73, 8.9, 6.7], [10.1, 2.67, 3.89], [10.65, 0.39, 7.09], [9.03, 7.84, 1.57], [9.08, 6.6, 10.3], [1.17, 1.31, 10.59], [6.46, 3.52, 5.28], [9.41, 1.55, 9.93], [6.29, 11.39, 6.85], [2.0, 1.29, 7.55], [11.12, 2.82, 1.07], [1.49, 8.16, 2.73], [0.33, 9.13, 6.18], [2.49, 2.93, 1.32], [0.05, 6.09, 1.92], [10.3, 8.0, 3.99], [9.4, 4.72, 0.97], [5.1, 6.04, 10.36], [5.19, 5.76, 7.37], [8.31, 6.99, 5.51], [6.37, 8.22, 0.68], [4.96, 3.33, 2.23], [3.45, 7.84, 4.86], [7.25, 8.86, 3.66], [3.0, 10.18, 6.4], [0.26, 7.97, 0.28], [3.9, 2.98, 6.98], [3.46, 5.89, 2.11], [7.58, 0.31, 4.06], [7.16, 3.25, 11.17], [4.19, 8.79, 8.94], [11.1, 3.91, 7.06], [8.76, 1.44, 1.25], [1.52, 5.38, 11.35], [4.05, 0.06, 8.76], [2.18, 7.33, 7.42], [2.32, 3.51, 9.43], [0.96, 9.97, 8.77], [10.81, 10.48, 2.34]], "Sr": [[0.91, 1.36, 2.72], [9.93, 0.27, 4.73], [7.67, 10.61, 1.84], [10.64, 0.07, 0.11], [1.31, 6.65, 4.84], [4.26, 0.85, 5.7], [2.83, 5.8, 9.16], [2.52, 10.05, 3.86], [8.89, 10.81, 8.45], [11.29, 2.09, 8.6], [7.2, 2.42, 3.06], [1.5, 2.92, 5.69], [6.61, 4.51, 9.12], [7.21, 7.2, 7.56], [5.97, 5.13, 1.09], [5.02, 7.99, 3.01], [2.57, 10.56, 10.58], [8.84, 4.15, 5.63]]}}, "density": {"method": "The volume that VASP's r²SCAN+rVV10 gave after the learned potential's quench.", "known_error": "It was 4% from the measured density (root mean square) in 45 oxide glasses and dense films.", "g_per_cm3": 7.03}, "thermal_conductivity": {"method": "Calculated by the harmonic theory of Allen and Feldman, in r²SCAN+rVV10 without spin, by our plane-wave PAW DFT code. That relaxed the cell's atoms again at its volume, to 0.003 eV/Å, and found its force constants by perturbation theory, at 500 eV and Γ. They were interpolated to 4×4×4 wavevectors, with the long-ranged forces of the Born charges. A mode's diffusivity sums its couplings to the others by the heat flux, and we gave that sum's delta function a Gaussian's standard deviation of 0.92 meV, which is four spacings of the lower half of the modes. The modes have Bose–Einstein statistics, and the structure is frozen at every temperature. Anharmonicity, the long free paths of sound waves, any electrons' heat and a film's interfaces are left out.", "known_error": "It usually reads low, and it failed its check on films. For about 55 bulk oxide glasses at room temperature, it gave a median 0.8 of the measured value, and 0.65 to 1.1 for eight in ten. About a quarter of those were measured as diffusivities, which we multiplied by our own heat capacities. For 19 oxide and nitride films the median was 0.8 too, but that range was 0.5 to 1.6, and it predicted the changes between one laboratory's films no better than assuming none. In–Zn and In–Ga–Zn oxides read 0.45 to 0.75, and no oxide of Hf or Zr could be checked. Other temperatures are nearly unchecked, and the cold values can be much lower still, as Si₃N₄'s was at 100 K.", "at_300_k_w_per_m_k": 0.692, "along_x_y_and_z_at_300_k_w_per_m_k": [0.699, 0.666, 0.711], "by_temperature_w_per_m_k": {"100 K": 0.403, "150 K": 0.52, "200 K": 0.599, "250 K": 0.654, "300 K": 0.692, "400 K": 0.737, "500 K": 0.762, "600 K": 0.776}}, "dielectric_response": {"method": "Perturbation theory in r²SCAN+rVV10 by our DFT code, on a shifted 2×2×2 mesh, with the ions' part from the harmonic modes at Γ. One soft mode can dominate that part in a cell.", "known_error": "These weren't themselves checked against measurements. In 356 oxide cells both constants were a median 2% above those of a method in VASP, whose static constant erred by about 25% against measured oxides. That one was 1.6 to 1.8 times too high for five of nine films with much La or Zr, and only 0.4 to 0.6 of the four highest measured constants, those of Nb₂O₅, SrTa₂O₆, LaLuO₃ and a bismuth borate.", "electronic_dielectric_constant": 3.69, "static_dielectric_constant": 15.6, "mean_born_charges_e": {"Hf": 4.51, "O": -2.34, "Sr": 2.54}}, "run_times": ["r²SCAN+rVV10 relaxation, perturbation theory with a field and Allen–Feldman sums in our DFT code (99 atoms): 825 s on 16 vCPUs (AMD EPYC)."]}